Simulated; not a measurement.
{"formula": "Zn2SiSe4", "space_group": "I-42m", "property": "Raman spectrum", "method": {"name": "harmonic modes at Γ, from force constants, Born charges and Raman tensors by perturbation theory in r²SCAN, with Placzek's formula for a powder's areas at 532 nm and 300 K, off resonance", "program": "The DFT code, with our own scripts for the modes, their symmetries and their areas", "known_error": "In our tests on 40 insulators, half of 110 measured Raman lines were met within 1.4%, and nine in ten within 7%; the line of largest area was the one that is measured strongest in 8 of 10 crystals (whose spectra we took from memory), and no efficiency was set against a measured one."}, "notes": ["Strongest means of largest area. Widths aren't calculated, and a narrow line may stand taller.", "Only a few kinds of bond are examined in naming a mode's motion, so it may also stretch others.", "Stability away from Γ wasn't calculated.", "The remaining notes are on the crystal's structure and ground state.", "The gap in r²SCAN is typically 20 to 30% too narrow, by our tests."], "caution": "Some of these results are doubtful; see the notes after them.", "values": {"lines_allowed_by_symmetry": 12, "strongest_line_cm-1": 139, "strongest_line_percent_of_area": 43, "strongest_line_efficiency_1e-9_per_cm_per_sr": 840, "total_efficiency_1e-9_per_cm_per_sr": 1900, "lines": [{"frequency_cm-1": 76, "symmetry": "E", "area_percent_of_strongest": 57, "kinetic_energy_and_motion": "Se 70%, Zn 29%"}, {"frequency_cm-1": 87, "symmetry": "B1", "area_percent_of_strongest": 5, "kinetic_energy_and_motion": "Zn 75%, Se 25%"}, {"frequency_cm-1": 113, "symmetry": "E", "area_percent_of_strongest": 1, "kinetic_energy_and_motion": "Zn 48%, Se 43%"}, {"frequency_cm-1": 139, "symmetry": "A1", "area_percent_of_strongest": 100, "kinetic_energy_and_motion": "Se 100%"}, {"frequency_cm-1": 151, "symmetry": "B2", "area_percent_of_strongest": 10, "kinetic_energy_and_motion": "Se 87%"}, {"frequency_cm-1": 192, "symmetry": "E", "area_percent_of_strongest": 6, "kinetic_energy_and_motion": "Zn 60%, Se 39%"}, {"frequency_cm-1": 197, "symmetry": "B2", "area_percent_of_strongest": "<1", "kinetic_energy_and_motion": "Zn 68%, Se 31%"}, {"frequency_cm-1": 215, "symmetry": "E", "area_percent_of_strongest": 1, "kinetic_energy_and_motion": "Se 65%, Zn 34%"}, {"frequency_cm-1": 224, "symmetry": "A1", "area_percent_of_strongest": 36, "kinetic_energy_and_motion": "Se 100%"}, {"frequency_cm-1": 228, "symmetry": "B1", "area_percent_of_strongest": 12, "kinetic_energy_and_motion": "Se 75%, Zn 25%"}, {"frequency_cm-1": 377, "symmetry": "B2", "area_percent_of_strongest": "<1", "kinetic_energy_and_motion": "Si 84%; stretches Si–Se"}, {"frequency_cm-1": 422, "symmetry": "E", "area_percent_of_strongest": "<1", "kinetic_energy_and_motion": "Si 84%, Se 16%; stretches Si–Se"}], "optical_modes_by_where_symmetry_allows_them": {"Raman": "2A1 + 2B1", "Raman and infrared": "3B2 + 5E", "neither Raman nor infrared": "A2"}, "mean_electronic_permittivity": 6.12}, "structure": {"cell": {"a": 5.719, "c": 10.269}, "sites": [["Zn", "4d", 0, 0.5, 0.25], ["Si", "2a", 0, 0, 0], ["Se", "8i", 0.2429, 0.2429, 0.1135]], "relaxed_in": "r²SCAN", "starting_structure": "a calculated one, made by putting other elements into a structure from the Materials Project or the Crystallography Open Database and relaxing it with the learned potential PET-OMat"}, "ground_state": {"method": "r²SCAN", "program": "dft", "energy_above_hull_meV_per_atom": 12, "magnetic_order": "none"}, "notes_on_the_results": {"notes": ["In the vibration at 139 cm⁻¹, with the largest move of an atom taken as 0.1 Å, the first-order changes of length include +0.02 Å for Si–Se (2.28 Å long) and +0.04 Å for Zn–Se (2.46 Å long).", "With a least direct gap of only 2.74 eV in r²SCAN, the Raman strengths are rough, and in our test a gap of 1.2 eV gave ZnO the wrong strongest line. They grow fast as a gap narrows, so any error in the gap shows in them, and a laser of 2.33 eV that is near the real gap, or above it, gives other strengths, by resonance.", "Polar modes are given at their transverse frequencies, with only the Raman area that is scattered within about 15 cm⁻¹ of those. Their longitudinal and oblique waves scatter at other frequencies, up to 440 cm⁻¹, and are left out of the lines, the total and the shares."]}, "run_times": {"this_property": ["r²SCAN DFPT Γ-point phonons, permittivity and Born charges with their ground state (7 atoms, 5×5×5 k-mesh, further k-points of its own for the field's response): 15 s on 16 vCPUs (AMD EPYC).", "r²SCAN DFPT Raman tensors and χ⁽²⁾ with their ground state (7 atoms, 4×4×4 k-mesh, 6×6×6 k-mesh for the density and further k-points of its own for the field's response): 62 s on 16 vCPUs (AMD EPYC).", "Together these used 21 vCPU-minutes."]}}